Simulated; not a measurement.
{"formula": "C13H17NO3S3", "space_group": "P-1", "property": "electric field gradients and quadrupole couplings", "method": {"name": "r²SCAN+rVV10", "program": "dft", "known_error": "In our tests on 74 crystals, 83 quadrupole couplings of various elements lay typically 10% from the measured ones, and within 25% four times in five, though small ones can be far off."}, "notes": ["The gradients are for atoms at rest. Vzz is the tensor's principal value of largest size. A coupling is the size of eQVzz/h, for the isotope's tabulated quadrupole moment Q (Stone, IAEA, INDC(NDS)-0833, 2021). A site's number counts its element's sites in the structure's order.", "Our tests had no ²H, and no ¹⁴N in a molecule. Where water or a CH₃, NH₃ or NH₄ group turns, a measured coupling is an average, and can be far smaller.", "The remaining notes are on the crystal's structure and ground state.", "In a crystal of molecules, the gap in r²SCAN+rVV10 was typically 35 to 45% narrower than by G₀W₀ in our tests."], "caution": "Some of these results are doubtful; see the notes after them.", "structure": {"cell": {"a": 6.281, "b": 10.308, "c": 11.204, "alpha": 99.05, "beta": 97.81, "gamma": 98.08}, "sites": [["C", "2i", 0.0221, 0.2235, 0.4662], ["C", "2i", 0.0035, 0.4067, 0.8565], ["C", "2i", 0.0333, 0.2331, 0.9778], ["C", "2i", 0.0872, 0.7928, 0.6675], ["C", "2i", 0.1402, 0.8161, 0.4513], ["C", "2i", 0.1279, 0.3423, 0.932], ["C", "2i", 0.1923, 0.8065, 0.0501], ["C", "2i", 0.2203, 0.6382, 0.174], ["C", "2i", 0.1744, 0.1588, 0.0509], ["C", "2i", 0.2673, 0.7086, 0.6765], ["C", "2i", 0.3198, 0.7436, 0.1267], ["C", "2i", 0.3456, 0.7526, 0.4694], ["C", "2i", 0.4378, 0.7659, 0.606], ["H", "2i", 0.0341, 0.2328, 0.2752], ["H", "2i", 0.0607, 0.7907, 0.3557], ["H", "2i", 0.0791, 0.4903, 0.8207], ["H", "2i", 0.1495, 0.1607, 0.4713], ["H", "2i", 0.0792, 0.0887, 0.0946], ["H", "2i", 0.1893, 0.9242, 0.4714], ["H", "2i", 0.2189, 0.3705, 0.5778], ["H", "2i", 0.2688, 0.8889, 0.013], ["H", "2i", 0.2019, 0.6046, 0.6358], ["H", "2i", 0.1809, 0.5501, 0.4319], ["H", "2i", 0.2647, 0.1015, 0.9907], ["H", "2i", 0.3023, 0.3763, 0.9553], ["H", "2i", 0.2934, 0.2268, 0.121], ["H", "2i", 0.3384, 0.7123, 0.7716], ["H", "2i", 0.4944, 0.7761, 0.1505], ["H", "2i", 0.4696, 0.8031, 0.4251], ["H", "2i", 0.4176, 0.2815, 0.3834], ["O", "2i", 0.1186, 0.361, 0.5011], ["O", "2i", 0.3024, 0.4219, 0.2499], ["O", "2i", 0.4011, 0.3815, 0.7165], ["N", "2i", 0.3117, 0.6102, 0.4142], ["S", "2i", 0.2153, 0.9655, 0.7284], ["S", "2i", 0.3719, 0.5638, 0.2797], ["S", "2i", 0.4771, 0.0594, 0.3214]], "relaxed_in": "r²SCAN+rVV10", "starting_structure": "a measured one from the Crystallography Open Database"}, "values": {"sites": {"C1": {"Vzz_1e21_V_per_m2": 3.45, "asymmetry": 0.16}, "C2": {"Vzz_1e21_V_per_m2": 3.0, "asymmetry": 0.19}, "C3": {"Vzz_1e21_V_per_m2": 3.55, "asymmetry": 0.15}, "C4": {"Vzz_1e21_V_per_m2": 2.83, "asymmetry": 0.21}, "C5": {"Vzz_1e21_V_per_m2": -0.75, "asymmetry": 0.86}, "C6": {"Vzz_1e21_V_per_m2": 2.77, "asymmetry": 0.12}, "C7": {"Vzz_1e21_V_per_m2": 2.75, "asymmetry": 0.08}, "C8": {"Vzz_1e21_V_per_m2": -2.05, "asymmetry": 0.22}, "C9": {"Vzz_1e21_V_per_m2": 0.83, "asymmetry": 0.64}, "C10": {"Vzz_1e21_V_per_m2": -0.97, "asymmetry": 0.76}, "C11": {"Vzz_1e21_V_per_m2": 3.05, "asymmetry": 0.2}, "C12": {"Vzz_1e21_V_per_m2": 3.16, "asymmetry": 0.3}, "C13": {"Vzz_1e21_V_per_m2": 2.76, "asymmetry": 0.35}, "H1": {"Vzz_1e21_V_per_m2": 2.68, "asymmetry": 0.01, "isotope": "2H", "quadrupole_coupling_size_MHz": 0.185, "highest_NQR_line_MHz": 0.14}, "H2": {"Vzz_1e21_V_per_m2": 2.72, "asymmetry": 0.03, "isotope": "2H", "quadrupole_coupling_size_MHz": 0.188, "highest_NQR_line_MHz": 0.143}, "H3": {"Vzz_1e21_V_per_m2": 2.88, "asymmetry": 0.07, "isotope": "2H", "quadrupole_coupling_size_MHz": 0.199, "highest_NQR_line_MHz": 0.152}, "H4": {"Vzz_1e21_V_per_m2": 2.6, "asymmetry": 0.05, "isotope": "2H", "quadrupole_coupling_size_MHz": 0.18, "highest_NQR_line_MHz": 0.137}, "H5": {"Vzz_1e21_V_per_m2": 2.81, "asymmetry": 0.02, "isotope": "2H", "quadrupole_coupling_size_MHz": 0.194, "highest_NQR_line_MHz": 0.147}, "H6": {"Vzz_1e21_V_per_m2": 2.74, "asymmetry": 0.02, "isotope": "2H", "quadrupole_coupling_size_MHz": 0.19, "highest_NQR_line_MHz": 0.143}, "H7": {"Vzz_1e21_V_per_m2": 3.53, "asymmetry": 0.16, "isotope": "2H", "quadrupole_coupling_size_MHz": 0.244, "highest_NQR_line_MHz": 0.192}, "H8": {"Vzz_1e21_V_per_m2": 2.87, "asymmetry": 0.07, "isotope": "2H", "quadrupole_coupling_size_MHz": 0.198, "highest_NQR_line_MHz": 0.152}, "H9": {"Vzz_1e21_V_per_m2": 2.73, "asymmetry": 0.02, "isotope": "2H", "quadrupole_coupling_size_MHz": 0.189, "highest_NQR_line_MHz": 0.143}, "H10": {"Vzz_1e21_V_per_m2": 3.34, "asymmetry": 0.2, "isotope": "2H", "quadrupole_coupling_size_MHz": 0.231, "highest_NQR_line_MHz": 0.185}, "H11": {"Vzz_1e21_V_per_m2": 2.76, "asymmetry": 0.03, "isotope": "2H", "quadrupole_coupling_size_MHz": 0.191, "highest_NQR_line_MHz": 0.145}, "H12": {"Vzz_1e21_V_per_m2": 2.88, "asymmetry": 0.06, "isotope": "2H", "quadrupole_coupling_size_MHz": 0.199, "highest_NQR_line_MHz": 0.153}, "H13": {"Vzz_1e21_V_per_m2": 2.8, "asymmetry": 0.02, "isotope": "2H", "quadrupole_coupling_size_MHz": 0.193, "highest_NQR_line_MHz": 0.146}, "H14": {"Vzz_1e21_V_per_m2": 2.76, "asymmetry": 0.02, "isotope": "2H", "quadrupole_coupling_size_MHz": 0.191, "highest_NQR_line_MHz": 0.144}, "H15": {"Vzz_1e21_V_per_m2": 2.85, "asymmetry": 0.04, "isotope": "2H", "quadrupole_coupling_size_MHz": 0.197, "highest_NQR_line_MHz": 0.15}, "H16": {"Vzz_1e21_V_per_m2": 2.61, "asymmetry": 0.06, "isotope": "2H", "quadrupole_coupling_size_MHz": 0.181, "highest_NQR_line_MHz": 0.138}, "H17": {"Vzz_1e21_V_per_m2": 2.64, "asymmetry": 0.02, "isotope": "2H", "quadrupole_coupling_size_MHz": 0.182, "highest_NQR_line_MHz": 0.138}, "O1": {"Vzz_1e21_V_per_m2": -16.4, "asymmetry": 0.92, "isotope": "17O", "quadrupole_coupling_size_MHz": 10.2, "highest_NQR_line_MHz": 2.73}, "O2": {"Vzz_1e21_V_per_m2": 11.9, "asymmetry": 0.19, "isotope": "17O", "quadrupole_coupling_size_MHz": 7.38, "highest_NQR_line_MHz": 2.2}, "O3": {"Vzz_1e21_V_per_m2": 11.7, "asymmetry": 0.16, "isotope": "17O", "quadrupole_coupling_size_MHz": 7.27, "highest_NQR_line_MHz": 2.17}, "N": {"Vzz_1e21_V_per_m2": -10.4, "asymmetry": 0.31, "Vzz_axis": "at 76° to the line to its nearest atom, an H", "isotope": "14N", "quadrupole_coupling_size_MHz": 5.13, "highest_NQR_line_MHz": 4.24}, "S1": {"Vzz_1e21_V_per_m2": -30.3, "asymmetry": 0.66, "isotope": "33S", "quadrupole_coupling_size_MHz": 50.8, "highest_NQR_line_MHz": 27.2}, "S2": {"Vzz_1e21_V_per_m2": 3.36, "asymmetry": 0.45, "isotope": "33S", "quadrupole_coupling_size_MHz": 5.65, "highest_NQR_line_MHz": 2.92}, "S3": {"Vzz_1e21_V_per_m2": -30.7, "asymmetry": 0.66, "isotope": "33S", "quadrupole_coupling_size_MHz": 51.6, "highest_NQR_line_MHz": 27.6}}}, "ground_state": {"method": "r²SCAN+rVV10", "program": "dft", "energy_above_hull_meV_per_atom": 173, "magnetic_order": "none"}, "notes_on_the_results": {"notes": ["By Löwdin's projections, N's p orbital along the axis of Vzz holds 1.76 electrons, and the two across it 1.24 each on average. These counts move charge from anions to cations, so they compare only between sites with like neighbours, and to about 0.03 electron. In our tests such counts followed large changes of a gradient, but not always those of about 10%.", "Where the asymmetry is near 1, Vzz's sign and axis say little.", "The remaining notes are on the crystal's structure and ground state.", "Its volume ends 16% smaller and its cell's c ends 7% shorter than in the measured structure from which it began. The calculation leaves out thermal and zero-point expansion."]}, "run_times": {"this_property": ["r²SCAN+rVV10 single point with electric field gradients (74 atoms, 72 k-points): 66 s on 16 vCPUs (Intel Xeon).", "r²SCAN+rVV10 single point (74 atoms, 72 k-points): 79 s on 16 vCPUs (Intel Xeon).", "Together these used 39 vCPU-minutes."]}}